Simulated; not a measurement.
{"formula": "Be5Te3Se2", "space_group": "I-4m2", "property": "point defect", "of": {"defect": "F on Se's site"}, "method": {"name": "HSE06 supercell at one k-point, with the atoms held where r²SCAN left them after a search in PBEsol, and corrected for its size", "program": "VASP 6.6.1, with our DFT code for the band gap and the permittivities, and pydefect 0.10.1 for the correction"}, "notes": ["Charges from +1 to −1 were calculated, in a supercell of 90 atoms whose images lie 11.6 Å apart. There, at one mean-value k-point, away from Γ, VASP relaxed eleven defect structures with PBEsol, and then, with r²SCAN, the best at each charge that the defect held. A relaxation stops, often at its first step in the second functional, once it is predicted to gain under 4 meV more in the first or 8 meV in the second, and that gain is counted. One that runs out of steps may have up to 50 meV left. The size correction (after Kumagai and Oba) uses a static permittivity of 8.0 to 8.2 by axis.", "Only the nearest neighbours are listed, so longer bonds may be left out.", "The remaining notes are on the crystal's structure and ground state.", "The gap in r²SCAN is typically 20 to 30% too narrow, by our tests.", "With spin–orbit coupling a gap in r²SCAN is usually too narrow, so it needn't be nearer the real one than the gap without."], "caution": "Some of these results are doubtful; see the notes after them.", "values": {"host_band_gap_eV": 2.66, "stable_charges": [1, -1], "transition_levels": [{"charges": "+1/-1", "above_valence_band_eV": 1.98, "below_conduction_band_eV": 0.68}]}, "structure": {"cell": {"a": 3.871, "c": 27.197}, "sites": [["Be", "2a", 0, 0, 0], ["Be", "4e", 0, 0, 0.1968], ["Be", "4e", 0, 0, 0.4098], ["Te", "2c", 0, 0.5, 0.25], ["Te", "4f", 0, 0.5, 0.6437], ["Se", "4f", 0, 0.5, 0.0451]], "relaxed_in": "r²SCAN", "starting_structure": "a calculated one, made by putting other elements into a structure from the Materials Project or the Crystallography Open Database and relaxing it with the learned potential PET-OMat"}, "ground_state": {"method": "r²SCAN", "program": "our DFT code", "energy_above_hull_meV_per_atom": 34, "magnetic_order": "none"}, "notes_on_the_results": {"notes": ["VASP then ran HSE06 on four of the defect's structures and on the perfect cell, with the atoms held. Those are the states that were stable in r²SCAN or might become so, and the hybrid hasn't tested any other charge. The valence-band top is the perfect cell's highest level, moved by r²SCAN's step from its k-point to the true top, and the gap of 2.7 eV is HSE06's by our DFT code. These values leave out spin–orbit coupling, which narrows the ground state's gap by 0.27 eV.", "As the Fermi level rises through the gap, the defect's charge goes from +1 to −1. (+1/−1) lies 1.98 eV above the valence-band top and 0.68 eV below the conduction-band bottom. It takes more than one electron at once (negative U), and there the charge 0 lies 0.13 eV higher.", "Counting from the valence-band top, the study from r²SCAN's energies, in the same gap, has (+1/0) at 1.92 eV; (0/−1) at 2.00 eV. That study's energy at a charge of 0 isn't plain r²SCAN's, whose self-interaction tends to spread a carrier. The trapped electron's energy is taken from its orbital, as calculated in the same structure without that carrier. Not all of that study's levels are settled.", "At a charge of +1, it has 2 Be at 1.62 Å, where Se had 4 Be at 2.29 Å (of which 2 Be are now 3.58 to 3.64 Å away), and lies 1.0 Å off the site. At a charge of −1, it has 2 Be at 1.59 Å, where Se had 4 Be at 2.29 Å (of which 2 Be are now 3.14 Å away), and lies 1.2 Å off the site, and one Be atom has moved 1.1 Å off its site.", "With self-interaction taken out, the study in r²SCAN traps an electron 0.74 eV from the conduction-band bottom, at a charge of 0. Methods can differ by half an eV or more on such a carrier, even on one structure.", "HSE06 often makes so wide a gap too narrow, by a few tenths of an eV or, in the widest, by over 2 eV, so levels may lie further from one edge or both than is given, and one just inside the true gap may be missed."], "on_the_method": {"known_error": "Twenty donors' levels were 0.13 eV from measured ones on average, but the eight deeper than 0.1 eV were 0.3 off and the worst 1.2."}}, "run_times": {"this_property": ["Our DFT code, r²SCAN single point (10 atoms, 49 k-points): 9 s on 4 vCPUs (AMD EPYC).", "Our DFT code, HSE06 single point with band energies (10 atoms, 49 k-points, bands at 3 k-points): 67 s on 16 vCPUs (AMD EPYC).", "Our DFT code, r²SCAN single point with band energies (10 atoms, 144 k-points, bands at 4 k-points): 11 s on 4 vCPUs (AMD EPYC).", "Our DFT code, r²SCAN DFPT Γ-point phonons, permittivity and Born charges with their ground state (10 atoms, 81 k-points, further k-points of its own for the field's response): 34 s on 16 vCPUs (AMD EPYC).", "pydefect, finite-size charge corrections, 15 runs: 2 to 5 s each on 4 vCPUs (AMD EPYC), summing to 43 s.", "Its runs, timed or not, include those on the perfect crystal, and the semilocal search for the defect's structures."]}}